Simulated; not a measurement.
{"property": "core-level binding energies and their shifts (XPS)", "surface": "bare Pt(111)", "species": "What this step leaves on the surface.", "step": "Dissociative adsorption, on bare Pt(111): TiCl₄ dissociates at its bond to Cl", "equation": "TiCl₄ → TiCl₃* + Cl*", "notation": "A star marks what is bound to the surface.", "molecules": ["TiCl₄, titanium tetrachloride"], "structure_from": "r²SCAN+rVV10 in our DFT code relaxed it, after a search with a learned potential. In that functional the step's energy is -1.87 eV, where a negative one is downhill. That doesn't show that the step occurs, and the product may have lower forms.", "series": ["Core levels after a step on several surfaces: TiCl₄ dissociates at its bond to Cl, changing the surface", "Core levels after a step on bare Pt(111): MCl₄ dissociates at its bond to Cl, changing the central atom M", "Core levels after a step on bare Pt(111): TiL₄ dissociates at its bond to L, changing the ligand L", "Core levels after a step on bare Pt(111): TiCl₄ loses one Cl after another, the first as it arrives from the gas, changing the number of ligands already lost"], "slab": "The slab was cut from the bulk crystal, with 4 atomic layers. The lowest 2 are held at the bulk's places. Here its cell has 64 Pt, Ti and 4 Cl in all, on 1.07 nm², which makes 0.94 of the added species per nm².", "definition": "A binding energy is the energy that takes one electron out of that atom's core shell, with the other electrons relaxed and the nuclei held, as in the main line of an X-ray photoelectron spectrum (XPS). It counts from the Fermi level. For a shift from a gas, the clean face's work function is added. A shift is this line less the other, so that a positive one is a higher binding energy. Its initial-state part is the change in the depth of the shell's Kohn–Sham level without a hole, and its final-state part is the rest, which is negative where the hole is better screened. Satellites, multiplets and vibrations are left out.", "method": "Plane-wave PAW DFT in VASP 6.6.1, in r²SCAN, RPBE and PBEsol, all on that one structure, with a cutoff of 450 eV, real-space projectors, Gaussian smearing of 0.15 eV, a Γ-centred 3×3 mesh, and the Coulomb kernel cut off across the vacuum. The PAW files are Pt, Ti_sv and Cl_GW. Each energy is the difference of two self-consistent total energies, with and without the hole (ΔSCF). The hole is spherical and has no spin, and the rest of the core is frozen. The runs have no spin. The electron goes to the Fermi level. Our own classical correction, for a charge and its mirror image with the calculated dipole, takes out the repulsion of the hole's periodic images. Charges are Bader's, from critic2, and count the hole's own. They're only a rough guide to a shift, since a hole makes its atom's basin swell, and the border between two atoms of one element moves easily. So a species' gain of Bader electrons overstates what the hole draws from the slab, most of all where its atom is bonded to the surface. A bond here is a distance within about 0.4 Å of the sum of two covalent radii.", "scale": "The calculation gives only differences, so each functional is made to match one measured line of each element, which no shift depends on: Ti 2p3/2 at 453.8 eV from the Fermi level in titanium (as given by the X-Ray Data Booklet); Cl 2p3/2 at 207.39 eV in HCl gas (as given by Beach, 1985); Pt 4f7/2 at 71.07 eV from the Fermi level in platinum (as given by NIST Technical Note 1289).", "known_errors": "Our lab check was on faces of metals, clean and with atoms or small molecules. r²SCAN missed 19 measured shifts of the substrate's own top atoms by 0.07 eV on average, or 20% of their mean size (RPBE by 0.06 eV and PBEsol by 0.06 eV), and by 0.1 at most, and had the right sign in 15 of the 15 of 0.2 eV or more. It missed 34 binding energies by 0.20 eV on average, or 0.05% (RPBE by 0.26 eV and PBEsol by 0.27 eV), and by 0.7 at most. In a change of those from one species or surface to another it missed by 0.29 eV, or 23% of the changes' mean size. That met our own marks. It had no case like this one, with such a species on this sort of substrate, so these values' errors may be larger. A transition metal's own line in a compound is less sure: r²SCAN missed 6 measured shifts of Ti, Cr, Fe and Co between gases by 0.45 eV on average, or 18% (HSE06 by 0.30 eV). The scale of Ti is set in a metallic crystal, and carries over to other materials less well. On such scales r²SCAN's binding energies of gases were off from measurements by -0.1 to +0.1 eV for Sn, -1.2 to -0.3 eV for Ti, -1.1 to -0.3 eV for Cr, +0.3 to +0.4 eV for Fe and +0.2 to +0.9 eV for Co (at most 0.3%), and no other element was tested. A distance between such a line and another element's has that error too, and shifts between like compounds should be surer. On the molecules by which we chose the PAW files, r²SCAN's shifts differed on average from those of all-electron PySCF, whose whole core relaxes, by 0.09 eV for Ti (3%; 3 molecules; 0.10 eV in the final-state part alone), 0.09 eV for Cl (3%; 7 molecules; 0.03 eV in the final-state part alone) and 0.03 eV for Pt (2%; 3 molecules; 0.05 eV in the final-state part alone). In tests on Al, Cu or Ru, a line moved by 0.02 eV on average and 0.07 at most with the holes twice as far apart, at the same coverage (6 holes, in PBEsol); by 0.01 eV on average and 0.02 at most with a finer k-mesh (6 holes, in PBEsol); by 0.04 eV on average and 0.14 at most with a cutoff of 600 eV and exact projectors (6 holes, in r²SCAN). At the top of a tall species the holes' distance moved one by 0.11 eV. No thicker slab of a metal was tested. No shift of a surface species from a free molecule was checked against measurements, and such a one also has the error of the face's vacuum level. The lines are for this coverage, and include the field of the species in the other cells. In three PBEsol tests outside metals, a quarter of the coverage moved a line by 0.14 to 0.37 eV, or 14 to 27% of the species' change to the vacuum level. A line also depends on its structure: bonds 0.02 Å shorter moved one molecule's Hf 4f by 0.22 eV.", "doubts_on_the_structure": ["The program warned of the electronic state or energy of the path's end (unconfirmed nonmagnetic state)."], "substrate": {"about": "Its own lines are of a hole in a supercell of 64 atoms of the bulk crystal, at the slab's calculated lattice. The scales' crystals have lattices of their own, so even a pure metal's line can differ a little from the one that sets its scale.", "binding_energy_eV": {"Pt 4f7/2": {"r²SCAN": 71.06, "RPBE": 71.06, "PBEsol": 71.06}}, "clean_face's_work_function_eV": {"r²SCAN": 5.79, "RPBE": 5.53, "PBEsol": 5.84}, "work_function_with_the_species_in_r²SCAN_eV": 5.68}, "lines": [{"line": "Ti 2p3/2", "atom": "Ti1", "which_is": "Ti in Cl3Ti, bonded to 3 Cl, and to 3 Pt of the surface", "atoms_like_it_with_itself": 1, "bond_lengths_ang": {"Cl": [2.19, 2.26, 2.28], "surface Pt": [2.37, 2.79, 2.95]}, "height_over_the_clean_face's_outermost_heavy_atom_ang": 2.2, "doubt": "So cases with and without spin compare poorly.", "binding_energy_eV": {"RPBE": 455.38, "PBEsol": 455.34}, "shifts": [{"from": "free TiCl4's Ti bonded to 4 Cl", "eV": {"RPBE": -3.69, "PBEsol": -3.38}, "initial-state_part_in_r²SCAN_eV": -0.39, "final-state_part_in_r²SCAN_eV": -3.28}], "in_r²SCAN": {"bader_charge_without_and_with_the_hole_e": [1.84, 1.5], "species'_gain_of_bader_electrons_with_the_hole": 1.15, "correction_for_the_hole's_images_already_included_eV": 0.0}}, {"line": "Cl 2p3/2", "atom": "Cl2", "which_is": "Cl, bonded to 3 Pt of the surface", "atoms_like_it_with_itself": 1, "bond_lengths_ang": {"surface Pt": [2.45, 2.47, 2.48]}, "height_over_the_clean_face's_outermost_heavy_atom_ang": 1.8, "binding_energy_eV": {"r²SCAN": 198.41, "RPBE": 198.5, "PBEsol": 198.56}, "shifts": [{"from": "free TiCl4's Cl bonded to Ti", "eV": {"r²SCAN": -1.83, "RPBE": -1.88, "PBEsol": -1.63}, "initial-state_part_in_r²SCAN_eV": 1.38, "final-state_part_in_r²SCAN_eV": -3.21}], "in_r²SCAN": {"bader_charge_without_and_with_the_hole_e": [-0.3, 0.04], "species'_gain_of_bader_electrons_with_the_hole": 0.7, "correction_for_the_hole's_images_already_included_eV": 0.0}}, {"line": "Cl 2p3/2", "atom": "Cl3", "which_is": "Cl in Cl3Ti, bonded to Ti, and to Pt of the surface", "atoms_like_it_with_itself": 2, "bond_lengths_ang": {"Ti": [2.26], "surface Pt": [2.64]}, "height_over_the_clean_face's_outermost_heavy_atom_ang": 2.7, "binding_energy_eV": {"r²SCAN": 198.16, "RPBE": 198.21, "PBEsol": 198.24}, "shifts": [{"from": "free TiCl4's Cl bonded to Ti", "eV": {"r²SCAN": -2.08, "RPBE": -2.17, "PBEsol": -1.96}, "initial-state_part_in_r²SCAN_eV": 0.51, "final-state_part_in_r²SCAN_eV": -2.59}], "in_r²SCAN": {"bader_charge_without_and_with_the_hole_e": [-0.49, 0.02], "species'_gain_of_bader_electrons_with_the_hole": 0.65, "correction_for_the_hole's_images_already_included_eV": -0.02}}, {"line": "Cl 2p3/2", "atom": "Cl4", "which_is": "Cl in Cl3Ti, bonded to Ti", "atoms_like_it_with_itself": 1, "bond_lengths_ang": {"Ti": [2.19]}, "height_over_the_clean_face's_outermost_heavy_atom_ang": 3.6, "binding_energy_eV": {"r²SCAN": 197.98, "RPBE": 198.03, "PBEsol": 198.02}, "shifts": [{"from": "free TiCl4's Cl bonded to Ti", "eV": {"r²SCAN": -2.26, "RPBE": -2.35, "PBEsol": -2.18}, "initial-state_part_in_r²SCAN_eV": -0.17, "final-state_part_in_r²SCAN_eV": -2.09}], "in_r²SCAN": {"bader_charge_without_and_with_the_hole_e": [-0.53, 0.05], "species'_gain_of_bader_electrons_with_the_hole": 0.65, "correction_for_the_hole's_images_already_included_eV": -0.07}}, {"line": "Pt 4f7/2", "atom": "Pt5", "which_is": "surface Pt bonded to 9 Pt, and to Cl and Ti of the species", "atoms_like_it_with_itself": 2, "bond_lengths_ang": {"Pt": "2.77 to 2.87", "species Cl": [2.64], "species Ti": [2.95]}, "height_over_the_clean_face's_outermost_heavy_atom_ang": 0.1, "binding_energy_eV": {"r²SCAN": 70.86, "RPBE": 70.84, "PBEsol": 70.85}, "shifts": [{"from": "the substrate's own line", "eV": {"r²SCAN": -0.2, "RPBE": -0.22, "PBEsol": -0.21}, "initial-state_part_in_r²SCAN_eV": -0.3, "final-state_part_in_r²SCAN_eV": 0.1}], "in_r²SCAN": {"bader_charge_without_and_with_the_hole_e": [-0.04, 0.02], "range_of_the_like_atoms'_initial-state_shifts_from_this_one_eV": [0.0, 0.2], "correction_for_the_hole's_images_already_included_eV": 0.0}}, {"line": "Pt 4f7/2", "atom": "Pt6", "which_is": "surface Pt bonded to 9 Pt, and to Cl of the species", "atoms_like_it_with_itself": 3, "bond_lengths_ang": {"Pt": "2.68 to 3.00", "species Cl": [2.48]}, "height_over_the_clean_face's_outermost_heavy_atom_ang": 0.0, "binding_energy_eV": {"r²SCAN": 70.94, "RPBE": 70.91, "PBEsol": 70.92}, "shifts": [{"from": "the substrate's own line", "eV": {"r²SCAN": -0.12, "RPBE": -0.15, "PBEsol": -0.15}, "initial-state_part_in_r²SCAN_eV": -0.22, "final-state_part_in_r²SCAN_eV": 0.1}], "in_r²SCAN": {"bader_charge_without_and_with_the_hole_e": [0.05, 0.09], "range_of_the_like_atoms'_initial-state_shifts_from_this_one_eV": [-0.04, 0.04], "correction_for_the_hole's_images_already_included_eV": 0.0}}, {"line": "Pt 4f7/2", "atom": "Pt7", "which_is": "surface Pt bonded to 9 Pt, and to Ti of the species", "atoms_like_it_with_itself": 1, "bond_lengths_ang": {"Pt": "2.71 to 2.85", "species Ti": [2.37]}, "height_over_the_clean_face's_outermost_heavy_atom_ang": 0.1, "binding_energy_eV": {"r²SCAN": 71.62, "RPBE": 71.54, "PBEsol": 71.5}, "shifts": [{"from": "the substrate's own line", "eV": {"r²SCAN": 0.56, "RPBE": 0.48, "PBEsol": 0.44}, "initial-state_part_in_r²SCAN_eV": 0.15, "final-state_part_in_r²SCAN_eV": 0.41}], "in_r²SCAN": {"bader_charge_without_and_with_the_hole_e": [-0.3, -0.23], "correction_for_the_hole's_images_already_included_eV": 0.0}}], "agreement_of_the_functionals": {"shifts_whose_sign_they_agree_on": 7, "shifts_whose_sign_they_disagree_on": 0, "their_mean_span": "0.16 eV, or 10% of the shifts' mean size"}, "clean_face's_top_atoms'_binding_energies_in_r²SCAN_eV": ["Pt bonded to 9 Pt, 0.0 Å deep: 70.72", "Pt bonded to 12 Pt, 2.3 Å deep: 71.01"], "structure": {"about": "In Å, with z along the outward normal. The atoms with lines are numbered, and the rest of the species and the slab's nearest atoms follow.", "cell_ang": [[11.102, 0.0, 0.0], [-5.551, 9.615, 0.0], [0.0, 0.0, 21.0]], "atoms": ["Ti1 0.00 0.00 0.00", "Cl2 -3.22 3.62 -0.42", "Cl3 -0.03 2.20 0.50", "Cl4 1.30 -1.03 1.43", "Pt5 -0.37 2.03 -2.11", "Pt6 -1.71 4.49 -2.18", "Pt7 1.03 -0.42 -2.10", "Cl -2.11 -0.71 0.46", "Pt -4.69 4.46 -2.19", "Pt -3.22 1.90 -2.20", "Pt -1.82 -0.45 -2.07", "Pt -0.44 5.20 -4.44", "Pt -0.41 6.86 -2.18", "Pt 2.36 -2.78 -2.21", "Pt 3.75 -0.39 -2.17", "Pt 1.02 4.43 -2.19", "Pt 2.39 2.00 -2.19", "Pt -0.44 -2.79 -2.17", "Pt 0.96 2.80 -4.47", "Pt -0.43 0.40 -4.40", "Pt -3.19 5.21 -4.47", "Pt -1.79 2.80 -4.44", "Pt 2.34 0.39 -4.46", "Pt 0.96 -1.99 -4.46", "Pt 2.34 6.79 -2.19"]}, "run_times": ["the ground state of a slab in VASP, in PBEsol and then RPBE and then r²SCAN (69 atoms): 1,597 s on 16 vCPUs (Intel Xeon).", "a core hole of a slab in VASP, in PBEsol and then RPBE and then r²SCAN, 7 runs (69 atoms): 1,274 to 2,862 s each on 16 vCPUs (AMD EPYC, Intel Xeon)."]}